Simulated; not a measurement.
{"formula": "La2Pd3AuSn2", "space_group": "P3m1", "property": "surface energy and work function", "of": {"face": "(1 0 -1 0)", "terminations": ["2 Sn, with LaPd2 at 1.36 Å beneath it as cut", "LaPdAu, with LaPd2 at 1.36 Å beneath it as cut"]}, "method": {"name": "r²SCAN on a slab", "program": "dft", "known_error": "In our r²SCAN tests, work functions were 0.2 eV too low on average and up to 0.7 (37 faces of 16 crystals), and five elements' mean surface energies within 21% of measurement; compounds' are untested."}, "notes": ["The surface stress is rough: in our test on one face of a metal, it went from 0.8 to 1.9 N/m with the mesh and the thickness.", "The cut breaks 11.3 La–Sn (3.45 to 3.63 Å), 9.0 Pd–Sn (2.76 to 2.82 Å), 6.8 La–Pd (3.17 to 3.22 Å), 4.5 Au–Sn (2.95 Å), 2.3 La–Au (3.09 Å), 2.3 Pd–Au (3.16 Å) and 2.3 Pd–Pd (3.03 Å) bonds per nm², for the two new faces together.", "The slab's two sides differ, so its energy and stress are their means, and any pair of numbers is in the order of the terminations.", "The slab is bare and stoichiometric. A learned potential (PET-OMat) chose its cut and starting positions, from which r²SCAN relaxed it, with its middle held. A reconstruction may have been missed, and no other thickness was tried.", "The values leave out spin–orbit coupling."], "values": {"mean_surface_energy_J_per_m2": 1.13, "work_function_eV": [4.27, 3.37], "mean_tensile_surface_stress_averaged_over_directions_N_per_m": 1.3, "outer_atoms_move_out_from_slab_middle_A": [{"Sn": {"least": -0.11, "greatest": -0.01}}, {"La": -0.23, "Pd": -0.3, "Au": -0.09}]}, "structure": {"cell": {"a": 4.704, "c": 9.442}, "sites": [["La", "1a", 0, 0, 0], ["La", "1b", "1/3", "2/3", 0.4977], ["Pd", "1a", 0, 0, 0.3142], ["Pd", "1a", 0, 0, 0.6719], ["Pd", "1b", "1/3", "2/3", 0.1729], ["Au", "1b", "1/3", "2/3", 0.843], ["Sn", "1c", "2/3", "1/3", 0.255], ["Sn", "1c", "2/3", "1/3", 0.7223]], "relaxed_in": "r²SCAN", "starting_structure": "a calculated one from the Open Quantum Materials Database", "slab": {"atoms": 24, "thickness_A": 12.2, "surface_cell": {"a": 4.7, "b": 9.44, "gamma": 90.0}}}, "ground_state": {"method": "r²SCAN", "program": "dft", "energy_above_hull_meV_per_atom": 44, "magnetic_order": "none"}, "notes_on_the_results": {"notes": ["Another cut of this face gives 1.15 J/m², as the mean of its two sides."]}, "run_times": {"this_property": ["The learned potential PET-OMat, first guess at the structure, which DFT may not use (8 atoms): 9 s on 4 vCPUs (AMD EPYC).", "The learned potential PET-OMat, screening and relaxations of candidate slabs, 3 runs (at most 112 atoms): from 59 s (1 face) to 3.7 min (12 faces) on 16 vCPUs (AMD EPYC), summing to 5.8 min.", "r²SCAN relaxation in a fixed cell, 6 runs (cell with vacuum): from 16 s (16 atoms, 64 k-points, 5 steps) to 7.2 min (48 atoms, 16 k-points, 6 steps) on 16 vCPUs (Intel Xeon), summing to 20 min.", "r²SCAN single point, 11 runs: from 25 s (16 atoms, 144 k-points, cell with vacuum) to 4.3 min (48 atoms, 36 k-points, cell with vacuum) on 16 vCPUs (Intel Xeon), summing to 26 min.", "r²SCAN single point (8 atoms, 1,008 k-points): 34 s on 4 vCPUs (Intel Xeon).", "Together these used 14 vCPU-hours.", "These runs were for 6 cuts of its faces together."]}}